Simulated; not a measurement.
{"formula": "Hf2CoCu3Al2", "space_group": "P3m1", "property": "relaxed structure and formation energy", "method": {"name": "r²SCAN", "program": "dft", "known_error": "On magnetic metals in our tests, it missed measured formation enthalpies by 0.08 eV per atom and volumes by 2% on average. Its competing phases and elements may have used any of our builds. Put on one zero, their energies agreed within 0.13 meV per atom in nine of ten, but about one magnetic run in fifty ended in another state."}, "notes": ["A learned potential took the relaxation's first steps, and DFT finished it. No distortion of lower symmetry was looked for, except any that an order of spins or orbitals brings, so the crystal may be unstable against one.", "The values with spin–orbit coupling rest on a further run, with no atom moved and the spins started along c. All the others leave it out.", "The hull is built from a list of measured and predicted phases of these elements, in the same method. Most of those were relaxed by a learned potential and then loosely by DFT, which in a few left the potential's cell as it was.", "In our tests the cohesive energies of 22 transition metals missed by 0.4 eV per atom on average, and a compound carries its elements' errors in proportion.", "The states at the Fermi level are averaged over about 0.1 eV.", "A label such as Hf1 counts that element's sites, in the structure's order.", "Our list of phases has no other structure of this formula, so none was compared.", "r²SCAN puts the magnetic metals Cr, Fe and Co too low in energy beside many of their compounds, so one that has been made can seem unstable, most of all where that element is among its competing phases. In our tests, the formation energies of CoSb, Co₂P, Zr₂Co, HfCo₂, FeGe, FeSi and Cr₃Si lay about 0.1 to 0.2 eV per atom above measured ones, but those of Pt's alloys with Cr or Fe (CrPt₃, FePt, FePt₃ and Fe₃Pt) lay about as far below."], "caution": "Some of these results are doubtful; see the notes after them.", "values": {"formation_energy_eV_per_atom": -0.373, "energy_above_hull_meV_per_atom": 47, "cohesive_energy_eV_per_atom": 4.91, "band_gap_eV": 0.0, "states_at_fermi_level_per_eV_per_atom": 0.45, "unenhanced_sommerfeld_coefficient_mJ_per_K2_per_mol_of_atoms": 1.06, "density_g_per_cm3": 9.25, "volume_Å3_per_atom": 14.82, "magnetic_order": "antiferromagnetic", "kind_of_order_is_decided_in_this_method": true, "net_moment_μB_per_formula_unit": 0.0, "formation_energy_with_spin_orbit_eV_per_atom": -0.373, "band_gap_with_spin_orbit_eV": 0.0, "states_at_fermi_level_with_spin_orbit_per_eV_per_atom": 0.45, "dimensions_of_bonding": 3, "is_polar": true, "nearest_neighbours_Å": {"Co–Al": 2.47, "Cu–Al": 2.48, "Hf–Co": 2.63, "Hf–Cu": 2.64}, "neighbours": {"Hf1": "1 Co at 2.63 Å, 7 Cu (3 at 2.70, 1 at 2.73 and 3 at 2.74 Å) and 6 Al (3 at 3.11 and 3 at 3.14 Å)", "Hf2": "5 Cu (1 at 2.64 and 4 at 2.75 Å), 3 Co at 2.70 Å and 6 Al (3 at 3.03 and 3 at 3.18 Å)", "Co": "3 Al at 2.47 Å, 4 Cu (1 at 2.61 and 3 at 2.77 Å) and 4 Hf (1 at 2.63 and 3 at 2.70 Å)", "Cu1": "3 Al at 2.50 Å, 1 Co at 2.61 Å, 4 Hf (1 at 2.73 and 3 at 2.75 Å) and 3 Cu at 2.77 Å", "Cu2": "3 Al at 2.52 Å, 1 Cu at 2.58 Å, 4 Hf (1 at 2.64 and 3 at 2.70 Å) and 3 Co at 2.77 Å", "Cu3": "3 Al at 2.48 Å, 4 Cu (1 at 2.58 and 3 at 2.77 Å) and 4 Hf (3 at 2.74 and 1 at 2.75 Å)", "Al1": "3 Co at 2.47 Å, 3 Cu at 2.52 Å and 6 Hf (3 at 3.03 and 3 at 3.14 Å)", "Al2": "6 Cu (3 at 2.48 and 3 at 2.50 Å) and 6 Hf (3 at 3.11 and 3 at 3.18 Å)"}, "shortest_distances_of_other_pairs_Å": {"Al–Al": 3.95}, "lowest_mixture_of_other_formulas": [{"formula": "Hf6Cu16Al7", "space_group": "Fm-3m", "share_of_atoms": 0.604, "formation_energy_eV_per_atom": -0.364, "structure_is_by_analogy": true}, {"formula": "Hf3CoCu2Al3", "space_group": "P-62m", "share_of_atoms": 0.188, "formation_energy_eV_per_atom": -0.483, "structure_is_by_analogy": true}, {"formula": "Co2HfAl", "space_group": "Fm-3m", "share_of_atoms": 0.167, "formation_energy_eV_per_atom": -0.554, "structure_is_from": "the Materials Project"}, {"formula": "HfCo", "space_group": "Pm-3m", "share_of_atoms": 0.042, "formation_energy_eV_per_atom": -0.412, "structure_is_from": "the Materials Project"}], "energy_above_that_mixture_meV_per_atom": 47}, "structure": {"cell": {"a": 4.145, "c": 7.971}, "sites": [["Hf", "1a", 0, 0, 0], ["Hf", "1b", "1/3", "2/3", 0.4879], ["Co", "1a", 0, 0, 0.3306], ["Cu", "1a", 0, 0, 0.6579], ["Cu", "1b", "1/3", "2/3", 0.1561], ["Cu", "1b", "1/3", "2/3", 0.833], ["Al", "1c", "2/3", "1/3", 0.2552], ["Al", "1c", "2/3", "1/3", 0.7503]], "relaxed_in": "r²SCAN", "before_relaxation": {"source": "a calculated one from the Open Quantum Materials Database", "space_group": "P3m1", "cell": {"a": 4.155, "c": 7.968}, "sites": [["Hf", "1a", 0, 0, 0], ["Hf", "1b", "1/3", "2/3", 0.4847], ["Co", "1a", 0, 0, 0.3243], ["Cu", "1a", 0, 0, 0.6556], ["Cu", "1b", "1/3", "2/3", 0.1546], ["Cu", "1b", "1/3", "2/3", 0.8329], ["Al", "1c", "2/3", "1/3", 0.2593], ["Al", "1c", "2/3", "1/3", 0.7497]]}}, "notes_on_the_results": {"notes": ["The formation energy is relative to hcp Hf, ferromagnetic fcc Co (lower in r²SCAN than its usual form), fcc Cu and fcc Al.", "Only some starts reach its moments, and DFT often gives such a metal moments that the real one lacks, so this one's may not be real.", "In its magnetic order, a distortion shifts atoms by up to 0.01 Å, which is averaged out in the structure that is given."]}, "run_times": {"relaxation_and_ground_state": ["The learned potential PET-OMat, first guess at the structure, which DFT may not use (8 atoms): 14 s on 4 vCPUs (AMD EPYC).", "r²SCAN single point, 10 runs (8 atoms): from 10 s (375 k-points, light settings) to 22 s (375 k-points, spin-polarised, light settings) on 4 vCPUs (AMD EPYC), summing to 2.8 min.", "r²SCAN single point, 6 runs: from 17 s (16 atoms, 288 k-points, light settings) to 1.9 min (32 atoms, 144 k-points, spin-polarised, light settings) on 16 vCPUs (AMD EPYC), summing to 4.9 min.", "r²SCAN relaxation, 3 runs: from 11 s (8 atoms, 405 k-points, 5 steps) to 53 s (16 atoms, 200 k-points, spin-polarised, 5 steps) on 16 vCPUs (AMD EPYC), summing to 76 s.", "r²SCAN single point with band energies (16 atoms, 384 k-points, bands at 282 k-points, spin-polarised): 2.1 min on 16 vCPUs (AMD EPYC).", "r²SCAN single point with density of states (16 atoms, 80 k-points, 640-point k-mesh for the density of states, spin-polarised): 52 s on 16 vCPUs (AMD EPYC).", "r²SCAN+SOC single point with density of states (16 atoms, 80 k-points, 640-point k-mesh for the density of states): 2.5 min on 16 vCPUs (Intel Xeon).", "Together these used 3.3 vCPU-hours."]}}